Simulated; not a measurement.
{"material": "amorphous Be₀.₆Si₀.₄O₁.₄ on GaN", "family": "amorphous insulators on GaN and silicon carbide", "design": {"channel": "GaN", "host": "Be", "guest": "Si", "share": 0.4, "nitrogen": 0}, "what": "one cell of amorphous Be₀.₆Si₀.₄O₁.₄", "formula": "Be33O77Si22", "method": "Quenched from the melt with the learned potential PET-MAD, which also gave the vibrations, and relaxed with its cell in r²SCAN (our DFT code). The gap with vibrations is from one snapshot, so its difference from the gap at rest is noisy. A gap is at Γ. It passes over one filled level for every 20 anions, and up to as many empty ones that are spread over fewer than ten atoms. The optical permittivity is from r²SCAN in VASP.", "check_against_measurements": {"summary": "Barriers for holes were compared with 18 photoemission values from three groups, mostly of simple oxides on GaN. A change of insulator within one group's values was 0.63 eV off, against 1.03 eV for predicting no change, but among the metal oxides alone it was hardly better than predicting no change. Barriers for electrons failed the same check (1.6 eV off, no better than no change), and oxynitrides, the interface's own dipole and the other properties are unchecked.", "properties": {"barrier for holes": {"bar": "missed, with an error in a change of 0.63 eV, where 0.5 was allowed and predicting no change gives 1.03", "least_change_taken_as_resolved": "0.65 eV"}}, "failed": {"barrier for electrons": "an error in a change of 1.63 eV, against a bar of 0.50 and 1.60 for predicting no change"}}, "known_limit": "Against 12 measured cases on GaN and SiC, ten of this method's conduction edges were within about 0.8 eV, as often high as low. MgO's was about 3 eV too low, and that of an oxide of Al and Ti 1.5 eV too high. So a change in the barrier for electrons between insulators was no better than predicting none.", "caveats": ["By our own rule, a cell is partly crystallised if its cations' strongest Bragg peak is over half a perfect crystal's. Glassy ones have 0.15 to 0.4 of it, and some lie between.", "The hybrid's gaps of these glasses can miss those of real films by about 2 eV either way. Silica's is 9.9 eV against a measured 8.9 (Afanas'ev and Stesmans, 2000), and MgO's barriers on GaN are 2.3 eV for holes and 0.1 for electrons, against a measured 1.2 and 2.8 (Supardan and colleagues, 2019)."], "quench_ps": 14.4, "partly_crystallised": false, "density_g_cm3": 2.309, "optical_permittivity_zz": 2.338, "gap_ev": {"r2scan": 5.215, "hse06": 6.371, "dielectric_dependent_pbe0": 8.948, "dielectric_dependent_pbe0_with_vibrations": 8.568}, "cations": {"Be": {"anions_around": 3.455, "median_bond_angstrom": 1.606}, "Si": {"anions_around": 4.0, "median_bond_angstrom": 1.626}}, "largest_force_left_ev_angstrom": 0.049, "structure_from_learned_potential": {"lattice_angstrom": [[11.601, 0.0, 0.0], [0.0, 11.601, 0.0], [0.0, 0.0, 11.601]], "sites_fractional": [["O", 0.3711, 0.0565, 0.0156], ["O", 0.4667, 0.3216, 0.3942], ["O", 0.9085, 0.5913, 0.2391], ["Be", 0.7006, 0.6851, 0.5054], ["Be", 0.0248, 0.0426, 0.5401], ["Si", 0.6556, 0.9267, 0.8102], ["O", 0.4824, 0.2639, 0.0059], ["O", 0.171, 0.3917, 0.8196], ["Be", 0.5977, 0.8857, 0.5862], ["O", 0.5461, 0.5407, 0.6623], ["Be", 0.5601, 0.1433, 0.2419], ["Si", 0.33, 0.3452, 0.4268], ["O", 0.3256, 0.9281, 0.2439], ["Be", 0.3934, 0.0048, 0.1506], ["Si", 0.9268, 0.5683, 0.946], ["O", 0.8188, 0.5319, 0.035], ["Si", 0.9822, 0.8685, 0.2832], ["Si", 0.9629, 0.293, 0.1527], ["O", 0.2021, 0.6037, 0.904], ["Be", 0.4656, 0.4746, 0.7385], ["Be", 0.9011, 0.101, 0.3257], ["Be", 0.477, 0.9707, 0.9807], ["O", 0.9383, 0.3158, 0.7827], ["Si", 0.2383, 0.9496, 0.3523], ["O", 0.2435, 0.0643, 0.4273], ["O", 0.982, 0.4419, 0.9366], ["Be", 0.2483, 0.9751, 0.7276], ["O", 0.4712, 0.8604, 0.5736], ["O", 0.1264, 0.9583, 0.7781], ["O", 0.6888, 0.4142, 0.3597], ["O", 0.7491, 0.6271, 0.6413], ["O", 0.2697, 0.2579, 0.0982], ["O", 0.1018, 0.1504, 0.5716], ["O", 0.8183, 0.2118, 0.3546], ["O", 0.509, 0.4723, 0.2351], ["Si", 0.6634, 0.3217, 0.8008], ["O", 0.3412, 0.6675, 0.3055], ["Be", 0.8334, 0.9291, 0.1662], ["Si", 0.2205, 0.3483, 0.1912], ["Si", 0.563, 0.3686, 0.309], ["O", 0.9229, 0.0842, 0.4677], ["O", 0.0747, 0.0493, 0.9998], ["Be", 0.7054, 0.4845, 0.959], ["Be", 0.5868, 0.6966, 0.3039], ["O", 0.951, 0.8782, 0.9245], ["O", 0.8848, 0.6293, 0.8277], ["O", 0.5363, 0.9199, 0.8797], ["O", 0.5223, 0.8145, 0.2978], ["O", 0.9358, 0.2405, 0.0209], ["Be", 0.0372, 0.2704, 0.5669], ["O", 0.435, 0.1356, 0.1951], ["Si", 0.0611, 0.5057, 0.5632], ["O", 0.6156, 0.0325, 0.281], ["O", 0.975, 0.158, 0.2024], ["Be", 0.7604, 0.7022, 0.8706], ["Si", 0.5394, 0.5545, 0.1253], ["O", 0.746, 0.3549, 0.9127], ["O", 0.6073, 0.6307, 0.4134], ["Si", 0.2439, 0.1361, 0.5526], ["O", 0.9413, 0.5022, 0.6415], ["O", 0.5368, 0.3844, 0.8175], ["Be", 0.8568, 0.5032, 0.1608], ["O", 0.2033, 0.682, 0.1226], ["O", 0.0103, 0.666, 0.0071], ["Be", 0.8786, 0.3768, 0.6753], ["O", 0.853, 0.0221, 0.0671], ["O", 0.2484, 0.304, 0.3202], ["O", 0.3012, 0.8459, 0.4271], ["Be", 0.6626, 0.1104, 0.6636], ["Be", 0.7554, 0.3076, 0.2857], ["O", 0.7004, 0.811, 0.5462], ["O", 0.1663, 0.8298, 0.9583], ["Be", 0.1149, 0.8817, 0.6725], ["Si", 0.3066, 0.6103, 0.178], ["O", 0.3379, 0.5162, 0.7346], ["O", 0.6321, 0.98, 0.6795], ["O", 0.27, 0.4777, 0.1868], ["Si", 0.1535, 0.7005, 0.9912], ["O", 0.4232, 0.6275, 0.1021], ["Si", 0.3896, 0.1886, 0.0686], ["O", 0.6812, 0.5797, 0.8541], ["Be", 0.8926, 0.6237, 0.6854], ["Be", 0.8842, 0.329, 0.9065], ["Be", 0.7011, 0.5389, 0.3971], ["O", 0.3002, 0.0705, 0.6572], ["O", 0.9126, 0.7483, 0.6298], ["O", 0.1033, 0.3765, 0.5457], ["O", 0.5859, 0.4758, 0.0241], ["Si", 0.5902, 0.9139, 0.2186], ["O", 0.7135, 0.8574, 0.1787], ["O", 0.787, 0.7472, 0.9994], ["O", 0.942, 0.8267, 0.1572], ["Be", 0.7161, 0.7417, 0.1077], ["Be", 0.3827, 0.8077, 0.3096], ["O", 0.1091, 0.919, 0.3086], ["Be", 0.2797, 0.5784, 0.6287], ["Si", 0.9277, 0.6251, 0.37], ["O", 0.8532, 0.3679, 0.197], ["O", 0.2512, 0.8513, 0.6539], ["O", 0.7512, 0.0023, 0.8716], ["Si", 0.8268, 0.1867, 0.495], ["O", 0.3622, 0.4477, 0.9438], ["Si", 0.6704, 0.5424, 0.7179], ["O", 0.7177, 0.7994, 0.7805], ["O", 0.5049, 0.93, 0.1091], ["O", 0.8062, 0.6098, 0.435], ["O", 0.6337, 0.6508, 0.1757], ["O", 0.3451, 0.6699, 0.5459], ["O", 0.3073, 0.2571, 0.5314], ["O", 0.6553, 0.194, 0.7623], ["O", 0.625, 0.2622, 0.2413], ["Be", 0.926, 0.786, 0.0178], ["Be", 0.4787, 0.3849, 0.9496], ["Be", 0.0826, 0.9295, 0.9127], ["O", 0.3182, 0.4788, 0.4564], ["Be", 0.046, 0.3805, 0.8317], ["O", 0.0465, 0.9139, 0.5599], ["O", 0.0299, 0.5607, 0.435], ["O", 0.8858, 0.9716, 0.2888], ["O", 0.0809, 0.36, 0.172], ["O", 0.1504, 0.5902, 0.6236], ["O", 0.7089, 0.1495, 0.5477], ["O", 0.8988, 0.284, 0.5662], ["O", 0.7321, 0.4094, 0.7031], ["Be", 0.9674, 0.8116, 0.5325], ["Be", 0.7738, 0.7733, 0.6553], ["O", 0.9591, 0.77, 0.3875], ["Si", 0.347, 0.8101, 0.5609], ["Be", 0.3412, 0.6027, 0.4288], ["Si", 0.2646, 0.4854, 0.8561], ["Be", 0.8495, 0.9585, 0.9384], ["Si", 0.9686, 0.1009, 0.0618]]}, "structure_after_r2scan": {"lattice_angstrom": [[11.545, 0.007, -0.001], [0.007, 11.645, -0.006], [-0.001, -0.006, 11.488]], "sites_fractional": [["O", 0.3696, 0.0564, 0.0155], ["O", 0.4679, 0.3217, 0.3975], ["O", 0.9123, 0.5907, 0.2352], ["Be", 0.7007, 0.6867, 0.5028], ["Be", 0.0272, 0.0437, 0.5423], ["Si", 0.6543, 0.9267, 0.8083], ["O", 0.4837, 0.262, 0.0063], ["O", 0.1713, 0.3904, 0.8192], ["Be", 0.5995, 0.8869, 0.5822], ["O", 0.5442, 0.5365, 0.6563], ["Be", 0.5601, 0.1434, 0.2446], ["Si", 0.3306, 0.3455, 0.431], ["O", 0.3262, 0.929, 0.2456], ["Be", 0.3936, 0.0058, 0.152], ["Si", 0.9257, 0.5684, 0.9448], ["O", 0.8166, 0.5324, 0.0336], ["Si", 0.9826, 0.8703, 0.2823], ["Si", 0.9636, 0.2932, 0.1515], ["O", 0.2016, 0.6013, 0.9069], ["Be", 0.465, 0.4725, 0.7359], ["Be", 0.9036, 0.1018, 0.324], ["Be", 0.4744, 0.9697, 0.9805], ["O", 0.9386, 0.3163, 0.7808], ["Si", 0.2384, 0.951, 0.3549], ["O", 0.2458, 0.0646, 0.4318], ["O", 0.9817, 0.4425, 0.9368], ["Be", 0.25, 0.9753, 0.7329], ["O", 0.4729, 0.8596, 0.5703], ["O", 0.127, 0.96, 0.7816], ["O", 0.69, 0.4146, 0.36], ["O", 0.7465, 0.6278, 0.6374], ["O", 0.2696, 0.2577, 0.0999], ["O", 0.1036, 0.1512, 0.5772], ["O", 0.8192, 0.2119, 0.3521], ["O", 0.5088, 0.472, 0.2358], ["Si", 0.6628, 0.3214, 0.7982], ["O", 0.3422, 0.6673, 0.3079], ["Be", 0.8327, 0.9295, 0.1659], ["Si", 0.221, 0.3486, 0.1938], ["Si", 0.5633, 0.3685, 0.3102], ["O", 0.9274, 0.0865, 0.4664], ["O", 0.0761, 0.0466, 0.0032], ["Be", 0.7039, 0.4849, 0.9568], ["Be", 0.5849, 0.6963, 0.3038], ["O", 0.95, 0.8782, 0.9226], ["O", 0.8833, 0.6284, 0.8255], ["O", 0.5343, 0.9202, 0.878], ["O", 0.5217, 0.8144, 0.299], ["O", 0.9373, 0.2394, 0.0187], ["Be", 0.0382, 0.2703, 0.5689], ["O", 0.4348, 0.1352, 0.1966], ["Si", 0.0617, 0.5055, 0.562], ["O", 0.615, 0.0325, 0.2844], ["O", 0.9768, 0.1587, 0.2024], ["Be", 0.7578, 0.7018, 0.8687], ["Si", 0.5379, 0.5539, 0.1248], ["O", 0.7454, 0.3547, 0.9113], ["O", 0.6069, 0.6301, 0.4134], ["Si", 0.2462, 0.1367, 0.5582], ["O", 0.9396, 0.5024, 0.6381], ["O", 0.5354, 0.3831, 0.816], ["Be", 0.8569, 0.5028, 0.1593], ["O", 0.2002, 0.6809, 0.1266], ["O", 0.0085, 0.6661, 0.0065], ["Be", 0.8778, 0.3778, 0.6726], ["O", 0.8514, 0.0235, 0.0664], ["O", 0.2483, 0.3036, 0.3237], ["O", 0.2983, 0.8451, 0.4291], ["Be", 0.6624, 0.1103, 0.6608], ["Be", 0.7556, 0.3074, 0.2839], ["O", 0.7026, 0.8129, 0.5414], ["O", 0.1667, 0.8277, 0.959], ["Be", 0.1164, 0.8835, 0.6753], ["Si", 0.3054, 0.6096, 0.1803], ["O", 0.3384, 0.5166, 0.7371], ["O", 0.6315, 0.9807, 0.6768], ["O", 0.2705, 0.4772, 0.1897], ["Si", 0.1523, 0.6993, 0.993], ["O", 0.4213, 0.6268, 0.1018], ["Si", 0.3893, 0.1879, 0.0687], ["O", 0.6789, 0.5791, 0.8508], ["Be", 0.8918, 0.6238, 0.6827], ["Be", 0.8832, 0.329, 0.9046], ["Be", 0.7018, 0.5392, 0.3971], ["O", 0.3029, 0.071, 0.6635], ["O", 0.9126, 0.7482, 0.6287], ["O", 0.103, 0.3764, 0.5435], ["O", 0.5848, 0.4751, 0.0232], ["Si", 0.5903, 0.9145, 0.2209], ["O", 0.7134, 0.857, 0.1797], ["O", 0.785, 0.747, 0.9983], ["O", 0.9414, 0.8282, 0.1556], ["Be", 0.7148, 0.7415, 0.1081], ["Be", 0.3821, 0.8079, 0.3111], ["O", 0.1088, 0.9228, 0.3093], ["Be", 0.2794, 0.58, 0.6323], ["Si", 0.9303, 0.6264, 0.3671], ["O", 0.8526, 0.3678, 0.1943], ["O", 0.2534, 0.8514, 0.6586], ["O", 0.7507, 0.0022, 0.8695], ["Si", 0.8283, 0.1865, 0.4933], ["O", 0.361, 0.4445, 0.9478], ["Si", 0.6684, 0.5416, 0.7133], ["O", 0.7154, 0.7994, 0.7779], ["O", 0.5055, 0.931, 0.1096], ["O", 0.8076, 0.6116, 0.4309], ["O", 0.6324, 0.6504, 0.1753], ["O", 0.3449, 0.6703, 0.5491], ["O", 0.3094, 0.2574, 0.5368], ["O", 0.6559, 0.194, 0.7599], ["O", 0.6245, 0.2622, 0.2409], ["Be", 0.9241, 0.7863, 0.0161], ["Be", 0.4778, 0.3823, 0.9498], ["Be", 0.0827, 0.9284, 0.9143], ["O", 0.3194, 0.4789, 0.4596], ["Be", 0.0458, 0.3807, 0.8313], ["O", 0.0474, 0.9148, 0.5618], ["O", 0.0332, 0.5623, 0.4328], ["O", 0.8855, 0.9727, 0.2889], ["O", 0.081, 0.3605, 0.1723], ["O", 0.1497, 0.5889, 0.6262], ["O", 0.7099, 0.1472, 0.5443], ["O", 0.8994, 0.2842, 0.565], ["O", 0.7311, 0.4093, 0.6997], ["Be", 0.9687, 0.8127, 0.5321], ["Be", 0.7741, 0.7741, 0.6524], ["O", 0.9611, 0.7707, 0.3861], ["Si", 0.3476, 0.8099, 0.5629], ["Be", 0.3427, 0.6022, 0.4317], ["Si", 0.2646, 0.4836, 0.8585], ["Be", 0.8492, 0.9587, 0.9367], ["Si", 0.9686, 0.1004, 0.0621]]}, "run_times": ["r²SCAN and HSE06 on the channel's crystal in our DFT code (4 atoms): 11 s on 16 vCPUs (Intel Xeon).", "melt, quench and vibrations of the glass with PET-MAD, 6 runs (132 atoms): 2,958 to 4,995 s each on 4 vCPUs (AMD EPYC).", "r²SCAN relaxation of the glass in our DFT code, 6 runs (132 atoms): 100 to 735 s each on 16 vCPUs (AMD EPYC, Intel Xeon).", "levels of the glass in our DFT code, once with HSE06 and twice with dielectric-dependent PBE0, 6 runs (132 atoms): 166 to 368 s each on 16 vCPUs (AMD EPYC, Intel Xeon).", "melt and quench of the insulator on the channel with PET-MAD, 10 runs (314 atoms): 649 to 1,782 s each on 16 vCPUs (AMD EPYC, Intel Xeon).", "r²SCAN relaxation of the stack in our DFT code, 10 runs (404 atoms): 347 to 1,100 s each on 16 vCPUs (AMD EPYC, Intel Xeon)."]}